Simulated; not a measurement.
{"material": "amorphous Sn₁₃Se₈₇", "family": "infrared chalcogenide glasses", "design": {"base": "Se", "second": "Sn", "second_percent": 13, "third": null, "third_percent": 0, "fourth": null, "fourth_percent": 0}, "nominal_atomic_percent": {"Se": 87.0, "Sn": 13.0}, "method": "One cell of this glass, which learned potentials quenched from the melt and DFT then relaxed. One cell's values scatter about the glass's. The melts were cooled under a load, which was chosen to bring six trial glasses near their measured densities. So fast a quench leaves more disorder than a real glass has, and the composition may really crystallise or unmix. VASP then calculated the cells in r²SCAN+rVV10 at one k-point, without spin. A cell counts as relaxed if no force is over 0.15 eV/Å. A learned potential proposes how the ions follow a strain or a field, and directions in which it slides are pinned. That can leave one cell's modulus a fifth too high. The moduli are Voigt's averages, an upper bound. Neighbours are counted within 0.4 Å of the sum of their covalent radii but not across four-membered rings, and their means are over the atoms. The mean bond length averages each kind of bond's median. The formation energy is from the elements' crystals and molecules, whose runs had their own cutoff and k-meshes, with no correction. The electrons' responses are plain r²SCAN's. The spectrum is of independent electrons on a finer mesh, with the empty bands raised by HSE06's shift. Tauc's line is fitted where α is 100,000 to 400,000 per cm. The index is at 1550 nm, from that spectrum alone. The index leaves out the defects' absorption, below the Tauc gap or under 0.25 eV in r²SCAN. A nearly gapless cell's index can be a fifth from the others'.", "check_against_measurements": {"summary": "Against measurements on chalcogenide films and glasses, this method's mean error, and its root-mean-square error in a change, were: density 3% low and 4% (32 cases, and 1 with no value); Young's modulus 14% low and 20% (32 cases); index 7% high and 11% (18 cases); dielectric constant κ 4% high and 24% (8 cases, and 2 with no value); Tauc gap 22% low and 29% (27 cases). Over amorphous materials of all sorts, they were 1% high and 2% for 50 bond lengths, and 1% high and 13% for 53 coordination numbers. Between like materials the Tauc gap did no better than predicting no change. There were too few cases to judge dielectric constant κ. No formation energy or thermal conductivity was compared.", "properties": {"density": {"bar": "met", "least_change_taken_as_resolved": "10%"}, "Young's modulus": {"bar": "missed, with an error in a change of 20%, against a bar of 13% and 44% for predicting no change", "least_change_taken_as_resolved": "22%"}, "refractive index": {"bar": "missed, with an error in a change of 11%, against a bar of 3.5% and 22% for predicting no change", "least_change_taken_as_resolved": "13%"}, "mean bond length": {"bar": "missed, with an error in a change of 2.7% among films, against a bar of 2% and 22% for predicting no change", "least_change_taken_as_resolved": "4%"}, "mean coordination number": {"bar": "missed, with an error in a change of 13% (15% among films), against a bar of 10% and 69% for predicting no change", "least_change_taken_as_resolved": "17%"}}, "failed": {"Tauc gap, between like materials": "an error in a change of 29%, against a bar of 9% and 24% for predicting no change"}}, "atoms_in_the_cell": {"Se": 87, "Sn": 13}, "density_g_per_cm3": 4.455, "youngs_modulus_gpa": 12.699, "mean_coordination": 2.26, "mean_bond_length_angstrom": 2.462, "formation_energy_ev_per_atom": -0.059, "static_dielectric_constant": 9.055, "refractive_index": 2.67, "tauc_gap_ev": 1.409, "bulk_modulus_gpa": 10.781, "shear_modulus_gpa": 4.871, "electronic_dielectric_constant": 6.953, "hse06_gap_between_levels_at_gamma_ev": 1.779, "failures": [], "structure_from_the_learned_potential": {"cubic_cell_side_angstrom": 14.554, "positions_angstrom": {"Se": [[8.989, 6.34, 2.358], [6.327, 0.201, 1.349], [3.329, 9.468, 7.044], [10.261, 0.012, 11.228], [13.644, 11.474, 0.974], [4.472, 10.331, 4.429], [1.183, 3.63, 3.375], [11.979, 6.944, 4.148], [11.73, 1.822, 10.992], [6.364, 5.762, 13.392], [5.321, 2.779, 3.383], [13.764, 2.933, 8.212], [6.533, 9.859, 1.47], [10.764, 6.274, 11.603], [13.176, 0.993, 5.004], [5.683, 4.177, 1.437], [11.644, 2.068, 8.601], [2.709, 4.736, 13.854], [4.944, 11.354, 2.344], [13.881, 2.609, 14.164], [9.11, 11.775, 14.183], [6.444, 5.812, 8.107], [7.252, 9.149, 12.415], [8.109, 1.997, 8.078], [8.719, 6.396, 10.401], [4.965, 1.495, 14.454], [13.807, 13.287, 4.779], [8.151, 8.65, 10.287], [8.576, 10.943, 1.756], [4.473, 2.391, 8.847], [11.055, 8.642, 5.581], [12.315, 10.164, 2.398], [14.021, 6.476, 0.954], [4.674, 13.223, 8.065], [5.396, 7.779, 12.647], [10.303, 5.369, 13.683], [3.816, 8.333, 9.063], [13.682, 7.925, 10.411], [12.113, 7.293, 8.806], [1.243, 11.587, 1.859], [0.843, 8.078, 3.857], [8.333, 0.645, 4.982], [11.128, 3.399, 2.22], [7.26, 8.679, 5.356], [6.589, 6.221, 2.303], [4.181, 6.104, 8.545], [9.573, 1.665, 13.967], [9.131, 7.951, 6.637], [9.72, 13.924, 6.429], [3.934, 6.028, 4.779], [8.005, 4.34, 4.936], [2.553, 3.297, 9.777], [9.161, 3.803, 6.893], [13.731, 5.872, 13.244], [6.474, 13.958, 12.038], [9.809, 11.75, 5.56], [6.515, 11.824, 7.73], [7.845, 12.266, 11.134], [0.969, 9.419, 12.81], [1.684, 12.897, 8.31], [11.865, 4.98, 5.394], [5.419, 4.684, 11.484], [11.084, 10.877, 11.295], [1.398, 6.136, 12.434], [0.534, 9.452, 9.308], [2.777, 0.915, 0.566], [6.593, 13.76, 4.492], [8.165, 12.986, 8.925], [2.586, 14.268, 4.385], [10.574, 13.903, 2.267], [2.507, 0.355, 11.85], [10.956, 10.677, 8.936], [9.054, 2.604, 1.541], [4.181, 11.05, 11.297], [3.696, 7.977, 1.036], [4.231, 11.754, 13.528], [1.155, 6.053, 7.256], [6.378, 2.581, 11.561], [9.736, 7.344, 0.429], [13.89, 10.413, 5.91], [0.321, 11.638, 12.425], [4.458, 2.612, 6.48], [11.983, 12.922, 11.805], [8.396, 2.68, 10.346], [13.99, 13.546, 8.709], [14.174, 0.659, 0.858], [1.089, 1.574, 10.42]], "Sn": [[6.355, 6.279, 5.535], [8.034, 14.142, 14.082], [2.172, 12.566, 10.835], [3.324, 8.173, 3.539], [2.953, 1.829, 2.97], [2.57, 10.123, 0.171], [4.611, 0.115, 5.893], [12.323, 1.155, 2.615], [0.985, 8.492, 6.438], [13.294, 5.397, 7.508], [11.652, 12.207, 3.811], [13.369, 11.124, 8.299], [0.781, 4.268, 0.949]]}}, "structure_relaxed_by_dft": {"cubic_cell_side_angstrom": 14.637, "positions_angstrom": {"Se": [[9.04, 6.392, 2.355], [6.399, 0.156, 1.369], [3.313, 9.523, 7.063], [10.303, 0.074, 11.264], [13.71, 11.549, 0.98], [4.447, 10.368, 4.398], [1.222, 3.649, 3.363], [12.001, 6.959, 4.246], [11.816, 1.849, 11.118], [6.416, 5.819, 13.461], [5.426, 2.831, 3.395], [13.876, 2.956, 8.306], [6.573, 9.937, 1.486], [10.78, 6.354, 11.657], [13.229, 1.054, 5.036], [5.747, 4.282, 1.442], [11.767, 2.058, 8.714], [2.69, 4.527, 13.8], [4.913, 11.412, 2.319], [14.001, 2.556, 14.25], [9.155, 11.86, 14.269], [6.431, 5.805, 8.144], [7.283, 9.181, 12.464], [8.061, 2.031, 8.045], [8.754, 6.454, 10.411], [5.112, 1.565, 14.569], [13.878, 13.427, 4.863], [8.124, 8.709, 10.315], [8.546, 11.146, 1.787], [4.558, 2.475, 8.873], [11.045, 8.656, 5.655], [12.452, 10.254, 2.486], [14.069, 6.397, 0.823], [4.679, 13.346, 8.193], [5.414, 7.841, 12.721], [10.31, 5.426, 13.722], [3.829, 8.384, 9.069], [13.691, 7.925, 10.431], [12.165, 7.31, 8.758], [1.248, 11.712, 1.827], [0.799, 8.162, 3.889], [8.349, 0.589, 4.96], [11.21, 3.413, 2.169], [7.239, 8.74, 5.417], [6.633, 6.327, 2.305], [4.158, 6.142, 8.566], [9.571, 1.693, 14.041], [9.091, 8.044, 6.73], [9.743, 13.998, 6.44], [3.932, 6.056, 4.773], [8.014, 4.447, 4.929], [2.627, 3.265, 9.879], [9.127, 3.861, 6.903], [13.956, 5.836, 13.169], [6.512, 14.042, 12.096], [9.902, 11.814, 5.589], [6.519, 11.938, 7.841], [7.955, 12.379, 11.208], [1.004, 9.475, 12.923], [1.684, 12.956, 8.385], [11.911, 4.973, 5.454], [5.463, 4.683, 11.601], [11.21, 10.954, 11.421], [1.57, 6.206, 12.55], [0.534, 9.43, 9.367], [2.922, 1.004, 0.57], [6.557, 13.819, 4.568], [8.234, 13.069, 8.97], [2.648, 14.371, 4.367], [10.683, 13.974, 2.291], [2.513, 0.251, 11.972], [11.012, 10.707, 9.074], [9.103, 2.606, 1.559], [4.285, 11.076, 11.416], [3.665, 8.005, 1.047], [4.273, 11.824, 13.646], [1.158, 6.085, 7.269], [6.501, 2.611, 11.581], [9.762, 7.376, 0.398], [13.903, 10.446, 6.008], [0.362, 11.691, 12.443], [4.474, 2.638, 6.484], [12.011, 13.073, 11.858], [8.465, 2.75, 10.261], [14.071, 13.526, 8.933], [14.279, 0.632, 0.919], [1.178, 1.504, 10.506]], "Sn": [[6.333, 6.326, 5.594], [8.066, 14.221, 14.147], [2.251, 12.554, 10.886], [3.279, 8.201, 3.545], [3.059, 1.884, 2.998], [2.59, 10.205, 0.188], [4.602, 0.119, 5.986], [12.404, 1.179, 2.624], [0.96, 8.537, 6.469], [13.389, 5.396, 7.547], [11.765, 12.314, 3.871], [13.435, 11.123, 8.418], [0.82, 4.237, 0.925]]}}, "run_times": ["melt and quench on a learned NEP in LAMMPS, and an anneal on PET-MAD-S 1.6, 6 runs (100 atoms): 993 to 1,337 s each on 4 vCPUs (AMD EPYC, Intel Xeon).", "r²SCAN+rVV10 relaxation in VASP, 6 runs (100 atoms): 305 to 1,516 s each on 16 vCPUs (AMD EPYC, Intel Xeon).", "r²SCAN response to a field in VASP, with no result: 118 s on 16 vCPUs (AMD EPYC).", "r²SCAN+rVV10 elastic constants in VASP, 6 runs (100 atoms): 711 to 1,106 s each on 16 vCPUs (AMD EPYC, Intel Xeon).", "HSE06 levels in VASP, 4 runs (100 atoms): 170 to 297 s each on 16 vCPUs (AMD EPYC, Intel Xeon).", "r²SCAN optical spectrum in VASP, 4 runs (100 atoms): 382 to 785 s each on 16 vCPUs (AMD EPYC).", "r²SCAN response to a field in VASP, 3 runs (100 atoms): 1,708 to 2,607 s each on 16 vCPUs (AMD EPYC).", "r²SCAN+rVV10 force constants in VASP, 3 runs (100 atoms): 370 to 647 s each on 16 vCPUs (AMD EPYC)."]}